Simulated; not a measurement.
{"formula": "La2AuSn2", "space_group": "C2/m", "property": "Mössbauer parameters", "of": {"nucleus": "197Au"}, "method": {"name": "r²SCAN", "program": "dft", "known_error": "Those of linear gold(I) were 11 to 38% too small, and those of square-planar gold(III) up to 1.9 mm/s off, most of all where the measured one is near zero. These runs use the DFT code's usual PAW data, as the ground state did."}, "notes": ["The hyperfine field rests on the calculated magnetic order, leaves out its orbital and dipolar parts, which can be as large, and isn't given as a value. It has hardly been tested at this nucleus, and may be several times off.", "Spin–orbit coupling is left out, which can move the gradients at and beside Au and Sn. In our tests it moved some heavy elements' by next to nothing, and Bi's in Bi₂Se₃ by over half.", "The gradients are those of the magnetic state, whose order, uneven filling of the orbitals or slight distortion can give a site a gradient or an asymmetry that the structure's symmetry forbids.", "The line was fitted to shifts from −1.47 to +2.45 mm/s, so one outside that range may be further off.", "The remaining notes are on the crystal's structure and ground state.", "r²SCAN can give a metal moments that are too large, or that the real one lacks, and can choose the wrong order."], "caution": "The crystal's structure or ground state is in some doubt; see the notes after the results.", "structure": {"cell": {"a": 11.612, "b": 4.766, "c": 11.561, "beta": 117.91}, "sites": [["La", "4i", 0.0101, 0, 0.3299], ["La", "4i", 0.1858, 0, 0.1079], ["Au", "4i", 0.277, 0, 0.66], ["Sn", "4i", 0.3537, 0, 0.4425], ["Sn", "4i", 0.4756, 0, 0.1169]], "relaxed_in": "r²SCAN", "starting_structure": "a calculated one from the Alexandria database"}, "values": {"sites": {"Au": {"isomer_shift_mm_per_s": null, "quadrupole_splitting_mm_per_s": 1.14, "Vzz_1e21_V_per_m2": 10.7, "asymmetry": 0.13, "Vzz_axis": "towards a neighbouring Sn", "contact_hyperfine_field_T": null}}}, "ground_state": {"method": "r²SCAN", "program": "dft", "energy_above_hull_meV_per_atom": 36, "magnetic_order": "ferromagnetic", "kind_of_order_is_decided_in_this_method": false}, "notes_on_the_results": {"notes": ["The parameters are for atoms at rest. Velocities are for the γ ray of 77.3 keV. The splitting has the sign of eQVzz, for the ground level's tabulated quadrupole moment Q of +547 mb (Stone, IAEA, INDC(NDS)-0833, 2021).", "At Au the isomer shift comes out as +3.15 mm/s.", "At Au the calculation gives a contact hyperfine field of +0.2 T, counted as positive along the crystal's net spin moment.", "By Löwdin's projections in the DFT code, Au's d orbitals hold 9.60 electrons, and dxy + dx²−y² − (dxz + dyz)/2 − dz² is −0.03, with z along the axis of Vzz. These counts move charge from anions to cations, so they compare only between sites with like neighbours, and to about 0.03 electron. A positive imbalance makes Vzz more positive, but uneven p orbitals, which aren't counted, often outweigh it.", "The isomer shift is against a source in Pt, from the density at the nucleus by a straight line that is fitted to the measured shifts of 12 sites. It misses those by nearly a fifth of their range, so the shift isn't given as a value.", "The remaining notes are on the crystal's structure and ground state.", "The magnetic order is undecided, since the lowest states are too close to rank with confidence."]}, "run_times": {"this_property": ["r²SCAN single point with electric field gradients (10 atoms, 1,512 k-points, spin-polarised): 7.9 min on 16 vCPUs (Intel Xeon).", "r²SCAN single point with electric field gradients on a coarser k-mesh as a check (10 atoms, 800 k-points, spin-polarised): 4.8 min on 16 vCPUs (Intel Xeon).", "r²SCAN single point (10 atoms, 484 k-points, spin-polarised): 1.9 min on 16 vCPUs (AMD EPYC).", "Together these used 3.9 vCPU-hours."]}}